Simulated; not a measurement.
{"formula": "Ta4Nb5Pt2", "space_group": "C2/m", "property": "electric field gradients and quadrupole couplings", "method": {"name": "r²SCAN", "program": "dft", "known_error": "These runs use's own PAW data, which differ from the ground state's."}, "notes": ["The gradients are for atoms at rest. Vzz is the tensor's principal value of largest size. A coupling is the size of eQVzz/h, for the isotope's tabulated quadrupole moment Q (Stone, IAEA, INDC(NDS)-0833, 2021). A site's number counts its element's sites in the structure's order.", "Spin–orbit coupling is left out, which can move the gradients at and beside Ta and Pt. In our tests it moved some heavy elements' by next to nothing, and Bi's in Bi₂Se₃ by over half.", "We haven't compared a gradient at Pt with measurement, so the known error doesn't cover it."], "values": {"sites": {"Ta1": {"Vzz_1e21_V_per_m2": 9.25, "asymmetry": 0.17, "isotope": "181Ta", "quadrupole_coupling_size_MHz": 709, "highest_NQR_line_MHz": 152}, "Ta2": {"Vzz_1e21_V_per_m2": 5.33, "asymmetry": 0.1, "isotope": "181Ta", "quadrupole_coupling_size_MHz": 409, "highest_NQR_line_MHz": 87.5}, "Nb1": {"Vzz_1e21_V_per_m2": 9.4, "asymmetry": 0.04, "isotope": "93Nb", "quadrupole_coupling_size_MHz": 72.8, "highest_NQR_line_MHz": 12.1}, "Nb2": {"Vzz_1e21_V_per_m2": 5.68, "asymmetry": 0.03, "isotope": "93Nb", "quadrupole_coupling_size_MHz": 44.0, "highest_NQR_line_MHz": 7.33}, "Nb3": {"Vzz_1e21_V_per_m2": 3.3, "asymmetry": 0.07, "isotope": "93Nb", "quadrupole_coupling_size_MHz": 25.5, "highest_NQR_line_MHz": 4.25}, "Pt": {"Vzz_1e21_V_per_m2": 26.5, "asymmetry": 0.13, "Vzz_axis": "along b"}}}, "structure": {"cell": {"a": 16.879, "b": 3.304, "c": 7.155, "beta": 106.44}, "sites": [["Ta", "4i", 0.1817, 0, 0.8985], ["Ta", "4i", 0.4582, 0, 0.291], ["Nb", "2a", 0, 0, 0], ["Nb", "4i", 0.2704, 0, 0.364], ["Nb", "4i", 0.3664, 0, 0.8343], ["Pt", "4i", 0.0996, 0, 0.4467]], "relaxed_in": "r²SCAN", "starting_structure": "a calculated one from the Alexandria database"}, "ground_state": {"method": "r²SCAN", "program": "dft", "energy_above_hull_meV_per_atom": 77, "magnetic_order": "none"}, "notes_on_the_results": {"notes": ["By Löwdin's projections in the DFT code, Pt's d orbitals hold 8.79 electrons, and dxy + dx²−y² − (dxz + dyz)/2 − dz² is −0.05, with z along the axis of Vzz. These counts move charge from anions to cations, so they compare only between sites with like neighbours, and to about 0.03 electron. A positive imbalance makes Vzz more positive, but uneven p orbitals, which aren't counted, often outweigh it.", "The gradient at Pt is what is left of large parts that cancel.", "At Ta1, Ta2, Nb1, Nb2 and Nb3, a coarser mesh of k-points may change the gradient by up to a quarter, or by 0.04 × 10²¹ V/m² where it is small."]}, "run_times": {"this_property": ["r²SCAN single point with electric field gradients (11 atoms, 1,125 k-points): 40 s on 16 vCPUs (Intel Xeon).", "r²SCAN single point with electric field gradients on a coarser k-mesh as a check (11 atoms, 450 k-points): 77 s on 4 vCPUs (Intel Xeon).", "r²SCAN single point (11 atoms, 450 k-points): 14 s on 16 vCPUs (AMD EPYC).", "Together these used 20 vCPU-minutes."]}}